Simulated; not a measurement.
{"formula": "MgB9N", "space_group": "R-3m", "property": "a calculation that gave no result", "of": {"calculation": "a search for hops corrected by DFT", "settings": {"ion": "Mg", "by": "interstitial", "directions": 1}}, "method": {"name": "a search for hops corrected by DFT, for the crystal as relaxed in r²SCAN", "program": "UPET 0.3.1, and the DFT code"}, "notes": ["The remaining notes are on the crystal's structure and ground state.", "The gap in r²SCAN is typically 20 to 30% too narrow, by our tests."], "structure": {"cell": {"a": 5.478, "c": 19.987}, "sites": [["Mg", "6c", 0, 0, 0.1959], ["B", "18h", 0.1059, 0.8941, 0.5362], ["B", "18h", 0.1078, 0.8922, 0.0676], ["B", "18h", 0.1562, 0.8438, 0.6827], ["N", "6c", 0, 0, 0.3004]], "relaxed_in": "r²SCAN", "starting_structure": "a measured one from the Crystallography Open Database"}, "ground_state": {"method": "r²SCAN", "program": "dft", "energy_above_hull_meV_per_atom": 0, "magnetic_order": "none"}, "notes_on_the_results": {"notes": ["No barrier is given for interstitial Mg, since DFT didn't settle the saddle in 10 steps from the learned potential's structure. The search ran in the learned potential PET-OMat, in a supercell of 88 atoms that repeats every 9.2 Å, with the crystal's lattice held. The interstitial is made by adding Mg²⁺, against a uniform background charge. As the potential relaxes it in this supercell, without DFT, the interstitial can rest in several forms. Form A is at (0.33, 0.67, 0.28), with 1 N at 1.89 Å and 9 B at 2.07 to 2.20 Å. Form B, which is 0.63 eV higher, is a pair of Mg atoms 2.44 Å apart that share one Mg site. In r²SCAN, form A is the lowest, and form B is 0.94 eV higher. Energies are counted from the interstitial's lowest form, and the potential's values, in the same supercell, are in brackets. Those, and the lengths of the hops, come from structures that the potential relaxed and DFT didn't. The interstitial's hops calculated in r²SCAN are one from form B to form B, in which 4 atoms move together, by 1.95, 1.95, 1.02 and 1.02 Å, with its saddle at 0.94 eV (0.69); one from form B to form B, in which 2 atoms move together, by 1.02 and 1.02 Å, at 0.95 eV (0.64); one from form B to form B, in which 3 atoms move together, by 1.99, 1.44 and 1.02 Å, at 1.16 eV (0.68). DFT's steps broke off before they had settled the saddle at 1.16 eV, so that energy is only the last step's, and is no result. The potential's own energies, on structures that it relaxed and DFT didn't, give 0.68 eV in this supercell. Taken as they stand, DFT's give a path in the ab plane at 0.95 eV. That figure comes from a run that broke down, so it is no result. Within one search, any second potential only recalculates the energies, with no atom moved, and its figures aren't given here."]}, "run_times": {"this_calculation": ["The learned potential PET-MAD, relaxations and nudged elastic bands for an interstitial's hops (89 atoms, at least 5 paths, minima and saddles relaxed again with 177 atoms): 93 min on 16 vCPUs (AMD EPYC).", "The learned potential PET-OMat, relaxations and nudged elastic bands for an interstitial's hops (89 atoms, at least 21 paths, minima and saddles relaxed again with 177 atoms): 90 min on 16 vCPUs (AMD EPYC).", "The learned potential PET-OMat, finite-difference Hessian to precondition DFT's steps, 5 runs (89 atoms): 69 to 93 s each on 4 vCPUs (AMD EPYC), summing to 7.1 min.", "r²SCAN single point, 19 runs (89 atoms, 1 k-point, charged cell): 8 to 12 s each on 4 vCPUs (AMD EPYC), summing to 3.1 min.", "Together these used 50 vCPU-hours."]}}